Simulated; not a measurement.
{"formula": "Ta2NbGe", "space_group": "Cmcm", "property": "Bader charges", "method": {"name": "r²SCAN, with Bader's analysis of the density", "program": "our DFT code", "known_error": "In our tests on over 100 crystals, our DFT code's and VASP's mean charges of an element differed by 0.01 e in the median, and by about 0.3 e at most, in perchlorates, where our DFT code's match a calculation with all the electrons."}, "notes": ["A Bader charge is not an oxidation state: in a salt it's usually smaller, and in an alloy it also counts how the atoms share the space.", "Our own script averages the atoms' charges, and gives any maximum of the density on a bond between two like atoms of a non-metal or metalloid to those atoms.", "Electrons between the atoms, as in an electride, count as an atom's unless the density has a maximum there.", "The values leave out spin–orbit coupling."], "values": {"mean_charges_e": {"Ta": 0.39, "Nb": 0.67, "Ge": -1.45}, "mean_basin_volumes_Å3": {"Ta": 17.6, "Nb": 16.6, "Ge": 18.1}}, "structure": {"cell": {"a": 3.482, "b": 9.872, "c": 8.13}, "sites": [["Ta", "8f", 0, 0.1397, 0.0524], ["Nb", "4c", 0, 0.4624, 0.25], ["Ge", "4c", 0, 0.7506, 0.25]], "relaxed_in": "r²SCAN", "starting_structure": "a calculated one from the Alexandria database"}, "ground_state": {"method": "r²SCAN", "program": "our DFT code", "energy_above_hull_meV_per_atom": 56, "magnetic_order": "none"}, "run_times": {"this_property": ["Our DFT code, r²SCAN single point with Bader charges (8 atoms, 600 k-points): 42 s on 4 vCPUs (AMD EPYC)."]}}